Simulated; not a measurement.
{"formula": "NaCd2GaF8", "space_group": "Cmmm", "property": "orbital make-up of the electronic states", "method": {"name": "r²SCAN, with Löwdin's projections of the states", "program": "our DFT code", "known_error": "In our tests on 61 crystals, our DFT code and VASP agreed within 0.05 eV on a centre and 1 point on a share nine times in ten, but another choice of orbitals often changes a share by 10 to 60% of itself, and typically moves a centre by 0.1 eV, or by 0.3 for an early metal's d and 0.7 for a metal's p."}, "notes": ["Our DFT code projects the states on free atoms' orbitals, made orthogonal by Löwdin's method, and our own script averages over energy, so counts and shares are approximate.", "A shell's centre is the mean energy of the middle 80% of its filled states, over all its element's atoms, and its marks are the means around their 10% and 90% points. Its count includes its share of the bonds, so a formally empty shell has one too.", "What a shell has below the lowest energy that is counted, as in the 2s bands of N, O and F, is left out, so its count can be short.", "In our tests against measurement (in arXiv:1505.05245 and arXiv:2007.11150), r²SCAN put the d states of Zn and Cd 1.6 to 3.2 eV too high.", "Energies are from the valence-band top, and states are counted down to −12 eV, or −17 for Cd 4d and Ga 4s. A shell may have gaps between its marks, so its centre is a mean and needn't be a level. Weight in a distant band can pull a mark far out, and the centre too.", "The shares of the highest filled and the lowest empty state are means over any states that are degenerate with them. Those within 0.3 eV can differ, since a flatter band nearby can outweigh that state.", "The remaining notes are on the crystal's structure and ground state.", "The gap of a halide in r²SCAN is typically 25 to 35% too narrow, by our tests."], "caution": "Some of these results are doubtful; see the notes after them.", "structure": {"cell": {"a": 6.97, "b": 6.99, "c": 6.802}, "sites": [["Na", "2a", 0, 0, 0], ["Cd", "4l", 0, 0.5, 0.2521], ["Ga", "2d", 0, 0, 0.5], ["F", "4g", 0.3069, 0, 0], ["F", "4h", 0.2785, 0, 0.5], ["F", "8n", 0, 0.1833, 0.2971]], "relaxed_in": "r²SCAN", "starting_structure": "a calculated one from the Alexandria database"}, "values": {"filled_shells": {"Cd 4d": {"electrons_per_atom": 10.0, "centre_eV": -4.61, "lower_mark_eV": -5.3, "upper_mark_eV": -2.0}, "Ga 4s": {"electrons_per_atom": 0.4, "centre_eV": -5.4, "lower_mark_eV": -6.1, "upper_mark_eV": -3.5}, "Ga 4p": {"electrons_per_atom": 0.5, "centre_eV": -3.18, "lower_mark_eV": -5.1, "upper_mark_eV": -1.7}, "F 2p": {"electrons_per_atom": 5.7, "centre_eV": -1.75, "lower_mark_eV": -4.3, "upper_mark_eV": -0.5}}, "shares_within_0.3_eV_of_the_valence_band_top_percent": {"F 2p": 82, "Cd 4d": 17, "the rest": 1}, "shares_within_0.3_eV_of_the_conduction_band_bottom_percent": {"Ga 4s": 12, "F 2p": 5, "Ga 4p": 1, "the rest": 82}, "shares_of_the_highest_filled_state_percent": {"F 2p": 79, "Cd 4d": 20, "the rest": 1}, "shares_of_the_lowest_empty_state_percent": {"Ga 4s": 12, "F 2p": 4, "the rest": 84}}, "ground_state": {"method": "r²SCAN", "program": "our DFT code", "energy_above_hull_meV_per_atom": 32, "magnetic_order": "none"}, "notes_on_the_results": {"notes": ["The rest of the states lies in shells that aren't named, such as most elements' outer s, or in no orbital, as between the atoms. At the conduction-band bottom it is so large that the named shells are a poor description. Most metals' empty p shells aren't projected on, so their neighbours' counts and shares take in part of that weight."]}, "run_times": {"this_property": ["Our DFT code, r²SCAN single point with density of states (12 atoms, 100 k-points, 968-point k-mesh for the density of states): 9 s on 16 vCPUs (Intel Xeon)."]}}